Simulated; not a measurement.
{"formula": "Fe2InO4", "space_group": "P2/c", "property": "magnetic ground state among collinear orders", "method": {"name": "r²SCAN", "program": "dft", "known_error": "On insulators without a U in our tests, it told rightly whether a magnet has a net moment or is an antiferromagnet in 124 of 135, missed measured ordered moments by 0.4 μB on average, and gave an order to 9 of 22 that really have none. Its competing phases and elements may have used any of our builds. Put on one zero, their energies agreed within 0.13 meV per atom in nine of ten, but about one magnetic run in fifty ended in another state."}, "notes": ["The moments are spins alone, and a site's is that within a sphere whose radius is about 0.4 of its atom's shortest bond.", "A label such as O2 counts that element's sites, in the structure's order.", "The crystal's structure is within 0.1 Å of space group C2/m.", "r²SCAN puts the magnetic metals Cr, Fe and Co too low in energy beside many of their compounds, so this crystal's energy above the hull may be too high."], "caution": "Some of these results are doubtful; see the notes after them.", "structure": {"cell": {"a": 8.701, "b": 3.394, "c": 5.735, "beta": 103.06}, "sites": [["Fe", "4g", 0.3596, 0.2457, 0.0477], ["In", "2e", 0, 0.2509, 0.25], ["O", "4g", 0.1241, 0.2489, 0.9586], ["O", "4g", 0.3829, 0.2572, 0.3955]], "relaxed_in": "r²SCAN", "starting_structure": "a calculated one from the Materials Project"}, "values": {"magnetic_order": "antiferromagnetic", "kind_of_order_is_decided_in_this_method": true, "net_moment_μB_per_formula_unit": 0.0, "site_moments_μB": {"Fe": [3.51, -3.51], "O2": [0.13, -0.13], "O1": [0.08, -0.08]}, "list_of_orders": [{"order": "the ground state's order (spins opposed in 1/3 of the Fe–Fe pairs at 3.07 Å, 2/3 at 4.56 Å and 2/3 at 6.37 Å)", "energy_meV_per_magnetic_atom": -71}, {"order": "spins opposed in 1/3 of the Fe–Fe pairs at 3.07 Å, 2/3 at 4.56 Å and 1/3 at 6.37 Å", "energy_meV_per_magnetic_atom": -70}, {"order": "spins opposed in 1/3 of the Fe–Fe pairs at 3.07 Å, all at 4.56 Å and 2/3 at 6.37 Å", "energy_meV_per_magnetic_atom": -64}, {"order": "spins opposed in 1/3 of the Fe–Fe pairs at 3.07 Å, all at 4.56 Å and 1/3 at 6.37 Å", "energy_meV_per_magnetic_atom": -64}, {"order": "parallel spins", "energy_meV_per_magnetic_atom": 0}, {"order": "spins opposed in all of the Fe–Fe pairs at 3.07 Å, all at 4.56 Å and none at 6.37 Å", "energy_meV_per_magnetic_atom": 48}]}, "ground_state": {"method": "r²SCAN", "program": "dft", "energy_above_hull_meV_per_atom": 42}, "notes_on_the_results": {"notes": ["By their coarse meshes of k-points, the list's energies can be several meV off.", "The crystal's relaxation began in space group R-3m with 7 atoms in the primitive cell, and didn't keep that symmetry.", "Spins are parallel out to 3.11 Å, and opposed in all of the Fe–Fe pairs at 3.14 Å and in none at 3.32 Å.", "This is the lowest state found from 13 collinear starts. The list's distances and energies, per Fe, are from rougher runs with fewer k-points, on the structure relaxed from parallel spins. With the two compared states relaxed and with the full k-points, this state lies 92 meV per Fe below parallel spins. The list leaves out further states, from −47 up. In the list, the states at −64, 0 and +48 are metals.", "Without a U, the gap in r²SCAN of a compound with moments on an open d shell can be several times too narrow."]}}